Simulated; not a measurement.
{"formula": "YAsO4", "space_group": "I4_1/amd", "property": "an insulator's quasiparticle gap, as photoemission measures it", "method": {"name": "G₀W₀, starting from the crystal as relaxed in r²SCAN", "program": "dft", "settings": {"start": "r²SCAN"}, "as_run": ["G₀W₀ from r²SCAN, by the DFT code, on the structure that r²SCAN relaxed in the DFT code, with the screening's full dependence on frequency and without spin–orbit coupling or phonons."], "by_quantity": ["band gap, least direct gap: G₀W₀ from r²SCAN"], "in_general": "One step of many-body perturbation theory corrects a starting functional's band edges for screened exchange and correlation. Excitons, phonons and spin–orbit coupling, which usually lower absorption edges, are left out. Started from r²SCAN it averaged 0.1 eV above 24 simple solids' measured gaps, and started from HSE06 0.3, scattering by 0.2. From r²SCAN, shallow filled d levels left gaps too narrow, by 1.4 eV in CuCl and 0.5 in ZnO, probably partly because our basis is incomplete. The DFT code calculates the quasiparticle levels. Our own scripts extrapolate them in plane waves and k-points, interpolate the corrections onto the crystal's denser bands, and for heavy atoms may estimate spin–orbit coupling from its effect in r²SCAN."}, "notes": ["G₀W₀ from r²SCAN, by the DFT code, on the structure that r²SCAN relaxed in the DFT code, with the screening's full dependence on frequency and without spin–orbit coupling or phonons."], "caution": "Some of these results are doubtful; see the notes after them.", "structure": {"origin_choice": 2, "cell": {"a": 7.067, "c": 6.297}, "sites": [["Y", "4a", 0, 0.75, 0.125], ["As", "4b", 0, 0.25, 0.375], ["O", "16h", 0, 0.0686, 0.2008]], "relaxed_in": "r²SCAN", "starting_structure": "a calculated one from the Materials Project"}, "values": {"band_gap_by_G₀W₀_from_r²SCAN_in_eV": 7.19, "least_direct_gap_by_G₀W₀_from_r²SCAN_in_eV": 7.19, "excess_of_the_least_direct_gap_over_the_band_gap_by_G₀W₀_from_r²SCAN_in_eV": 0}, "notes_on_the_results": {"notes": ["Band gap by G₀W₀: 7.19 eV, direct, at Γ. Other k-points, in another valley or along a flat band, lie so near an edge in energy that whether the gap is direct is too close to tell. Taken at face value, the valence band is about as high at a point near k = (0, 0, 0.25) as at Γ. Here k is in the reciprocal axes of the conventional cell.", "In r²SCAN, G₀W₀'s two edge states lie 4.87 eV apart. With bare exact exchange in place of r²SCAN's exchange and correlation they would lie 15.2 eV apart, so screening takes back 8.1 eV. The quasiparticles' weights Z are 0.78 at the top and 0.84 at the bottom.", "Convergence: 64 k-points, with the screening and the empty bands cut off at 100 eV, give an unconverged 6.94 eV. Extrapolating the mesh, from 32 and 64 points, changes that by −0.01 eV. Extrapolating the basis, by runs with harder PAW files and cutoffs of up to 260 eV on a coarser mesh, and by a remainder that is fitted to higher cutoffs in small cells, changes it by +0.26 eV. The numerical error is about ±0.07 eV, mostly from the basis.", "Spin–orbit coupling changes r²SCAN's gap by under 0.02 eV."], "on_the_method": {"caveats": ["The numerical error is about ±0.07 eV, mostly from the basis."], "uncertainty_of_the_calculation": {"band gap": "0.07 eV"}}}, "run_times": {"this_calculation": ["G₀W₀@r²SCAN quasiparticle energies with their ground state, 5 runs (12 atoms): from 10 s (4 k-points, 407 bands, 100 eV screening cutoff) to 61 s (4 k-points, 1,547 bands, 260 eV screening cutoff) on 4 vCPUs (AMD EPYC), summing to 2.5 min.", "G₀W₀@r²SCAN quasiparticle energies with their ground state (12 atoms, 4×4×4 k-mesh, 407 bands, 100 eV screening cutoff): 21 s on 16 vCPUs (AMD EPYC).", "r²SCAN single point with band energies, 2 runs (12 atoms, 4×4×4 k-mesh): 6 s (bands at 10 k-points) and 6 s (bands at 1 k-point) on 4 vCPUs (AMD EPYC).", "r²SCAN+SOC single point with band energies (12 atoms, 4×4×4 k-mesh, with a search for the band edges over many further k-points): 8 s on 16 vCPUs (AMD EPYC).", "Together these used 18 vCPU-minutes."]}}